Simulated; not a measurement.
{"formula": "Na2MnSe2S", "space_group": "C2/m", "property": "refractive index and optical absorption", "method": {"name": "r²SCAN by independent particles, moved to HSE06's gap, without excitons, local fields, phonons or spin–orbit coupling", "program": "dft", "known_error": "We have no test on magnets, and in our tests on 54 other crystals with direct gaps over 1.2 eV, it missed the refractive index measured below the gap by 3% on average."}, "notes": ["In a magnet one shift for all transitions is crude, and those within an ion's own shell, which colour many such crystals, are missing.", "The onsets share the error of HSE06's gap. In our tests on 44 magnetic insulators of 3d metals, HSE06 missed the measured gap, mostly an edge of absorption, by 0.7 eV on average, and was usually too wide.", "The remaining notes are on the crystal's structure and ground state.", "r²SCAN can choose the wrong magnetic order, or give one to a crystal that really has none."], "caution": "The crystal's structure or ground state is in some doubt; see the notes after the results.", "structure": {"cell": {"a": 6.617, "b": 11.357, "c": 7.004, "beta": 108.69}, "sites": [["Na", "2a", 0, 0, 0], ["Na", "2d", 0, 0.5, 0.5], ["Na", "4g", 0, 0.3536, 0], ["Mn", "4h", 0, 0.1599, 0.5], ["Se", "8j", 0.2422, 0.1905, 0.2907], ["S", "4i", 0.1886, 0, 0.7028]], "relaxed_in": "r²SCAN", "starting_structure": "a calculated one from the Open Quantum Materials Database"}, "values": {"refractive_index_at_long_wavelengths": 3.3, "electronic_permittivity": 10.9, "refractive_index_at_589_nm": 2.96, "refractive_index_at_589_nm_by_polarisation": {"at 7° from a": 2.67, "nearly perpendicular to the ab plane": 2.99, "along b": 3.26}, "birefringence_at_long_wavelengths": 0.676, "birefringence_at_589_nm": 0.591, "abbe_number": null, "onset_of_direct_absorption_at_1_per_μm_eV": 1.12, "onset_above_band_gap_eV": 0.23, "onset_of_direct_absorption_at_10_per_μm_eV": 1.35, "direct_absorption_at_589_nm_per_μm": 27, "efficiency_of_an_ideal_solar_cell_0.5_μm_thick_by_direct_absorption_percent": 24.2}, "ground_state": {"method": "r²SCAN", "program": "dft", "energy_above_hull_meV_per_atom": 30, "magnetic_order": "antiferromagnetic"}, "notes_on_the_results": {"notes": ["Every transition is moved up by 0.28 eV, which makes the least direct gap 1.02 eV, as in HSE06. The band gap in HSE06 is 0.89 eV, and without phonons nothing is absorbed between the two.", "The transition across r²SCAN's least direct gap is weak: its Kane energy 2|p|²/m is 0.17 eV, as a mean over polarisations. The first transition at that point whose mean Kane energy is 1 eV or more lies 2.17 eV higher.", "Some polarisation reaches 1 per μm at 1.03 eV, and at 1.32 eV all of them do, a spread of 0.29 eV. The first polarisation lies at 19° from a and the last at 38° from c, 89° apart.", "Up to 8 eV, the mean ε₂, smoothed by 0.1 eV, has peaks of 15 at 1.6 eV and 8.2 at 3.3 eV.", "Light of 589 nm lies above the direct gap, so the index there is the real part of a complex one, which we haven't tested and which can change fast with the wavelength. The mean index doesn't rise from 656 nm to 486, where it is 2.93 and 2.57, so it has no Abbe number.", "Sunlight (AM1.5G) offers 52.1 mA/cm² above the band gap of 0.89 eV, of which a film 500 nm thick on a mirror, with no reflection at its front, absorbs 44.1 by direct transitions. With only the radiative loss of a perfect absorber with that gap, a film's efficiency would be 24.2%.", "The remaining notes are on the crystal's structure and ground state.", "Without a U, the gap in r²SCAN of a compound with moments on an open d shell can be several times too narrow."]}, "run_times": {"this_property": ["HSE06 single point with band energies, 2 runs (24 atoms, 24 k-points, bands at 5 k-points, spin-polarised): 38 to 76 s each on 32 vCPUs.", "PBEsol+U single point, 6 runs (24 atoms, 9 k-points, spin-polarised): 8 to 20 s each on 4 vCPUs (AMD EPYC), summing to 88 s.", "PBEsol+U search for the lowest filling of the orbitals (24 atoms, 9 k-points, spin-polarised, light settings): 32 s on 4 vCPUs (AMD EPYC).", "r²SCAN single point with independent-particle optics (24 atoms, 96 k-points, 257 bands, k·p interpolation between the k-points, spin-polarised): 3.3 min on 16 vCPUs (Intel Xeon).", "r²SCAN single point with independent-particle optics (24 atoms, 96 k-points, 1 k-point for the optics, 54 empty bands, spin-polarised): 74 s on 16 vCPUs (Intel Xeon).", "Together these used 2.4 vCPU-hours."]}}